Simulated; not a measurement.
{"reaction": "Mo(Me-amd)3 + NH3 → Mo(NH2)(Me-amd)2 + HMe-amd", "what": "Exchange of Me-amd in tris(N,N'-dimethylacetamidinato)molybdenum with NH3, in the gas", "ligands": {"Me-amd": "N,N'-dimethylacetamidinato", "NH2": "amido"}, "about": "Each species is calculated as one uncharged molecule in vacuum, in its lowest form found, whatever its form in a real solid, liquid or vapour. Molecules are chosen to fill series, and some have never been made.", "series": ["Exchange of X in MoX3 with NH3, in the gas"], "method": {"program": "The DFT code, in Gaussian basis sets, with all electrons and scalar relativity (X2C).", "structures": "Shapes, conformers and spins were searched with the learned potential OrbMol-v2. The lowest few of each spin were then relaxed in PBE0-D3(BJ), which also gave the harmonic vibrations. That used x2c-TZVPPall on C and H, and the energies' basis on other atoms.", "energies": "Single points on those structures, each with a search for lower electronic states, in x2c-TZVPPall (quadruple zeta from K on) with added diffuse functions, and with no counterpoise correction. Open shells are unrestricted, and so is a singlet where that lowers it. Each species has the spin that is lowest in ωB97M-V, which is the main method. ωB97M(2) is a double hybrid. Its second-order term can fail badly for a partly filled d shell, above all in the first row.", "thermal_terms": "An ideal gas at 1 bar, of rigid rotors with PBE0-D3(BJ)'s unscaled harmonic vibrations. The entropy of modes under about 100 cm⁻¹ is damped by Grimme's formula. Only one conformer counts, so entropies and free energies of floppy molecules are rough. All the methods share these terms, and the spin–orbit shift.", "charges_and_bond_orders": "Intrinsic charges and spin populations come from the DFT code's own form of intrinsic atomic orbitals, and bond orders are Wiberg–Mayer indices in similar orbitals.", "spin_orbit_coupling": "Its shift is that of self-consistent two-component PBE0, in a triple-zeta basis with spin–orbit core potentials on heavy atoms. A light degenerate radical has its first-order lowering instead, and a free F, Cl or Br atom has its hydride's shift plus that lowering (an atom's from the DFT code's built-in PBE atom)."}, "check_against_measurements": "This reaction counts as unchecked, as the check had too few cases like it. On 30 measured exchange enthalpies (nearly all the mean, per ligand, of replacing all of a centre's halides, methyls or hydrides with HF or water), ωB97M-V is off by a mean of 5 kJ/mol (11%), and passes the marks that were set beforehand.", "check_of_the_search": "Of 139 random reactions that were searched again, with 2.5 times the effort and other random starts, 0 of 263 species and 2 of 32 saddles came out over 4 kJ/mol lower. The largest fall in a barrier was 41 kJ/mol (13%). The reaction enthalpies moved by a mean of 0.1 kJ/mol (0.04%). That leaves out 1 whose repeat hadn't ended.", "doubts": ["Some of these results are doubtful; see the notes after them."], "products_less_reactants": {"enthalpy_at_298_K_kJ_per_mol": {"ωB97M-V": 102.6, "PBE0-D3(BJ)": 95.9, "r²SCAN-D4": 99.5, "ωB97M(2)": 107.1}, "agreement": "The 4 values agree on its sign. They span 11 kJ/mol, or 11% of ωB97M-V's.", "its_parts_kJ_per_mol": {"ωB97M-V electronic energy": 101.9, "spin–orbit shift": -0.1, "PBE0-D3(BJ) zero-point energy": 5.5, "heating to 298 K": -4.7}, "PBE0-D3(BJ)_entropy_at_298_K_J_per_mol_K": 46, "ωB97M-V_Gibbs_energy_at_1_bar_kJ_per_mol": {"298 K": 89, "500 K": 76, "700 K": 63}, "D3(BJ)_dispersion's_part_of_PBE0's_value_kJ_per_mol": 10.5}, "barrier": {"path": "One step, in the reactant's spin, in which one molecule of the co-reactant binds to the centre, and passes a hydrogen to the leaving ligand's donor atom. No other mechanism was searched, and one may be faster. Any complex of the two reactants isn't calculated here. Where a Lewis acid meets a base such as NH3 or H2O, the barrier from their complex can be higher by 100 kJ/mol or more.", "search": "It's the lowest found in 32 tries with the learned potential OrbMol-v2, refined in PBE0-D3(BJ). Only the potential's own saddle, which lies close by, was followed downhill to both sides.", "check_against_measurements": "This kind of step is unchecked, as the check had no such case. A check on 9 measured activation energies (of β-hydride elimination from alkyls of B, Al and Ga, and of the decay of SiH4, Si2H6 and GeH4) missed its marks, as only 5 gave a saddle in PBE0. With ωB97M-V added for such saddles, 9 of the same cases give one, and ωB97M-V is off by a mean of 10 kJ/mol (6.3%), and most on Si2H6, whose saddle lies under its products. Its changes between like molecules are 83% off, and too few are clear for a verdict.", "notes": ["The saddle lies below the separate reactants, which first bind to each other.", "In enthalpy the saddle lies below the separate products, so parting those takes more than this barrier."], "from_the_separate_reactants_to_the_saddle_without_tunnelling": {"enthalpy_at_298_K_kJ_per_mol": {"ωB97M-V": -15.8, "PBE0-D3(BJ)": -24.2, "r²SCAN-D4": -25.3, "ωB97M(2)": -14.0}, "agreement": "The 4 values agree on its sign. They span 11 kJ/mol, or 72% of ωB97M-V's.", "its_parts_kJ_per_mol": {"ωB97M-V electronic energy": -9.5, "spin–orbit shift": 0.0, "PBE0-D3(BJ) zero-point energy": 0.7, "heating to 298 K": -7.0}, "PBE0-D3(BJ)_entropy_at_298_K_J_per_mol_K": -163, "ωB97M-V_Gibbs_energy_at_1_bar_kJ_per_mol": {"298 K": 33, "500 K": 64, "700 K": 95}, "D3(BJ)_dispersion's_part_of_PBE0's_value_kJ_per_mol": -18.1}, "saddle_in_PBE0-D3(BJ)": {"imaginary_wavenumber_cm⁻¹": 917, "breaking": [{"bond": "N–H", "length_Å": 1.321, "order": 0.42}, {"bond": "Mo–N", "length_Å": 3.262, "order": 0.03}], "forming": [{"bond": "N–H", "length_Å": 1.239, "order": 0.46}, {"bond": "Mo–N", "length_Å": 2.16, "order": 0.52}], "moving_hydrogen's_intrinsic_charge_e": 0.29, "centre's_intrinsic_charge_e": 1.22, "atoms_Å": "Mo 0.000 0.000 0.000; C 3.268 -0.771 0.526; N 1.848 -0.941 0.571; C 1.256 -1.921 1.239; C 2.012 -2.931 2.042; N -0.059 -1.866 1.118; C -0.967 -2.700 1.843; H 3.703 -0.538 1.508; H 3.500 0.058 -0.143; H 3.790 -1.655 0.137; H 1.366 -3.725 2.408; H 2.482 -2.446 2.902; H 2.812 -3.372 1.445; H -0.710 -3.765 1.792; H -1.041 -2.429 2.906; H -1.964 -2.591 1.415; C -0.171 1.292 3.159; N -0.618 1.044 1.822; C -1.885 1.084 1.454; C -3.027 1.486 2.332; N -2.044 0.689 0.197; C -3.335 0.591 -0.416; H 0.920 1.317 3.165; H -0.479 0.510 3.866; H -0.517 2.254 3.557; H -2.684 1.896 3.279; H -3.661 0.621 2.540; H -3.652 2.228 1.832; H -3.976 -0.170 0.050; H -3.212 0.312 -1.463; H -3.887 1.539 -0.398; C 2.856 0.526 -3.633; N 1.901 0.642 -2.572; C 1.603 1.783 -1.978; C 2.278 3.057 -2.405; N 0.703 1.796 -1.008; C 0.299 3.080 -0.475; H 3.884 0.745 -3.315; H 2.846 -0.507 -3.985; H 2.634 1.164 -4.498; H 2.532 3.672 -1.543; H 3.185 2.857 -2.970; H 1.611 3.646 -3.039; H 1.041 3.503 0.214; H -0.623 2.950 0.086; H 0.108 3.821 -1.259; N 0.139 -1.056 -1.879; H 1.105 -0.276 -2.330; H -0.684 -1.039 -2.469; H 0.397 -2.027 -1.756"}}, "rates": {"method": "Transition-state theory for this one path, with no tunnelling or recrossing, for a free precursor molecule in 100 Pa of the co-reactant. It's capped where the step or its reverse would outrun the collisions of hard spheres 5 Å across. Where the two bind by over about 90 kJ/mol, most of the precursor can be held as their complex, and reacts more slowly than this. It's the forward rate alone, in the high-pressure limit, so a small molecule at a reactor's pressure can be far slower, and a surface far faster. The rates aren't checked against measurements, and an error of 10 kJ/mol changes one 8-fold at 300 °C. The methods share their entropies, whose error can be tenfold too, and isn't in the spread.", "200 °C": {"log10_of_the_rate_per_s": {"ωB97M-V": -1.9, "PBE0-D3(BJ)": -1.2, "r²SCAN-D4": -1.6, "ωB97M(2)": -2.4}, "spread_across_methods_in_powers_of_ten": 1.2, "in_ωB97M-V": {"set_by": "the products' parting", "ΔH_kJ_per_mol": 102, "log10_of_the_prefactor_of_exp(−ΔH/RT)_per_s": 9.3}}, "300 °C": {"log10_of_the_rate_per_s": {"ωB97M-V": 0.1, "PBE0-D3(BJ)": 0.7, "r²SCAN-D4": 0.4, "ωB97M(2)": -0.3}, "spread_across_methods_in_powers_of_ten": 1.0, "in_ωB97M-V": {"set_by": "the products' parting", "ΔH_kJ_per_mol": 102, "log10_of_the_prefactor_of_exp(−ΔH/RT)_per_s": 9.4}}, "400 °C": {"log10_of_the_rate_per_s": {"ωB97M-V": 1.6, "PBE0-D3(BJ)": 2.1, "r²SCAN-D4": 1.8, "ωB97M(2)": 1.2}, "spread_across_methods_in_powers_of_ten": 0.9, "in_ωB97M-V": {"set_by": "the products' parting", "ΔH_kJ_per_mol": 102, "log10_of_the_prefactor_of_exp(−ΔH/RT)_per_s": 9.5}}}, "species": [{"species": "Mo(Me-amd)3", "name": "tris(N,N'-dimethylacetamidinato)molybdenum", "formula": "C12H27MoN6", "spin": "quartet", "⟨S²⟩_in_ωB97M-V": 3.762, "spins_tried": ["doublet", "quartet"], "electronic_energies_of_other_low_spins_over_this_one_kJ_per_mol": {"doublet": {"ωB97M-V": 60.5, "PBE0-D3(BJ)": 58.7, "r²SCAN-D4": 51.0, "ωB97M(2)": 33.8}}, "starts_relaxed": {"by the learned potential": 38, "by DFT, until clearly higher": 3}, "in_PBE0-D3(BJ)": {"bonds_to_the_centre": [{"ligand": "Me-amd", "count": 3, "binds": "by 2 of its 2 possible donor atoms", "distances_Å": {"Mo–N": [2.158, 2.158]}, "sum_of_those_bonds'_orders": 0.92, "ligand's_intrinsic_charge_e": -0.4}], "angles_degrees": {"N–Mo–N": [61, 93, 94, 104, 160]}, "centre's_charge_e": {"intrinsic": 1.21, "Bader": 1.86}, "centre's_intrinsic_spin_population": 2.8, "dipole_moment_D": 0.06, "highest_filled_level_eV": -4.05, "orbital_gap_eV": 3.72, "zero_point_energy_kJ_per_mol": 1028.0, "entropy_at_298_K_J_per_mol_K": 758, "strongest_harmonic_infrared_bands_[cm⁻¹,km/mol]": [[1261, 280], [1430, 326], [1596, 982], [2976, 438], [2984, 357]], "atoms_Å": "Mo 0.000 0.000 0.000; C 3.212 -0.387 1.077; N 1.853 -0.748 0.816; C 1.407 -1.990 0.920; C 2.243 -3.123 1.423; N 0.151 -2.090 0.518; C -0.622 -3.293 0.595; H 3.565 -0.731 2.058; H 3.302 0.699 1.060; H 3.908 -0.781 0.322; H 1.689 -4.059 1.437; H 2.597 -2.913 2.435; H 3.128 -3.249 0.794; H -0.178 -4.126 0.034; H -0.780 -3.633 1.626; H -1.605 -3.104 0.165; C -1.108 0.613 3.159; N -1.189 0.484 1.736; C -2.313 0.583 1.046; C -3.648 0.937 1.620; N -2.118 0.333 -0.239; C -3.147 0.477 -1.223; H -0.064 0.527 3.459; H -1.662 -0.171 3.692; H -1.471 1.583 3.524; H -3.593 1.113 2.692; H -4.365 0.133 1.435; H -4.042 1.834 1.137; H -4.060 -0.076 -0.969; H -2.785 0.089 -2.175; H -3.433 1.525 -1.388; C 1.252 -0.701 -3.094; N 0.790 0.104 -2.005; C 0.931 1.420 -1.976; C 1.491 2.211 -3.114; N 0.522 1.926 -0.824; C 0.478 3.328 -0.536; H 2.348 -0.726 -3.169; H 0.917 -1.727 -2.945; H 0.865 -0.367 -4.066; H 1.525 3.274 -2.889; H 2.502 1.870 -3.350; H 0.886 2.064 -4.012; H 1.459 3.814 -0.614; H 0.134 3.463 0.490; H -0.217 3.876 -1.185"}}, {"species": "NH3", "name": "ammonia", "formula": "H3N", "smiles": "N", "spin": "singlet"}, {"species": "Mo(NH2)(Me-amd)2", "name": "amidobis(N,N'-dimethylacetamidinato)molybdenum", "formula": "C8H20MoN5", "spin": "quartet", "⟨S²⟩_in_ωB97M-V": 3.765, "spins_tried": ["doublet", "quartet"], "electronic_energies_of_other_low_spins_over_this_one_kJ_per_mol": {"doublet": {"ωB97M-V": 8.2, "PBE0-D3(BJ)": 19.4, "r²SCAN-D4": 21.8, "ωB97M(2)": -1.6}}, "starts_relaxed": {"by the learned potential": 66, "by DFT, until clearly higher": 3}, "in_PBE0-D3(BJ)": {"bonds_to_the_centre": [{"ligand": "NH2", "count": 1, "distances_Å": {"Mo–N": 1.976}, "bond_order": 0.93, "relaxed_force_constant_N_per_m": 298, "ligand's_intrinsic_charge_e": -0.4}, {"ligand": "Me-amd", "count": 2, "binds": "by 2 of its 2 possible donor atoms", "distances_Å": {"Mo–N": [2.154, 2.159]}, "sum_of_those_bonds'_orders": 0.94, "ligand's_intrinsic_charge_e": -0.39}], "angles_degrees": {"N–Mo–N": [61, 86, 96, 97, 109, 137, 138, 167]}, "centre's_charge_e": {"intrinsic": 1.18, "Bader": 1.78}, "centre's_intrinsic_spin_population": 2.88, "dipole_moment_D": 2.16, "highest_filled_level_eV": -4.3, "orbital_gap_eV": 3.83, "zero_point_energy_kJ_per_mol": 751.4, "entropy_at_298_K_J_per_mol_K": 637, "strongest_harmonic_infrared_bands_[cm⁻¹,km/mol]": [[1263, 166], [1431, 237], [1593, 430], [1604, 217], [2984, 392]], "atoms_Å": "Mo 0.000 0.000 0.000; N 0.149 -1.971 -0.004; H 0.189 -2.556 -0.828; H 0.203 -2.560 0.816; C -2.207 2.565 0.133; N -1.492 1.481 -0.469; C -1.514 1.191 -1.758; C -2.355 1.878 -2.784; N -0.682 0.199 -2.039; C -0.550 -0.346 -3.357; H -1.841 3.548 -0.193; H -3.285 2.528 -0.063; H -2.075 2.515 1.214; H -1.720 2.340 -3.544; H -2.992 1.153 -3.296; H -2.984 2.647 -2.342; H 0.240 -1.097 -3.356; H -0.277 0.411 -4.105; H -1.467 -0.838 -3.706; C 0.542 -0.292 3.359; N 0.631 0.284 2.050; C 1.306 1.390 1.778; C 2.014 2.242 2.780; N 1.270 1.664 0.485; C 1.798 2.866 -0.082; H 1.514 -0.629 3.742; H -0.106 -1.167 3.316; H 0.109 0.392 4.100; H 1.919 1.844 3.788; H 3.075 2.314 2.532; H 1.611 3.258 2.766; H 2.825 3.072 0.242; H 1.191 3.750 0.160; H 1.812 2.772 -1.168"}}, {"species": "HMe-amd", "name": "N,N'-dimethylacetamidine", "formula": "C4H10N2", "smiles": "CN=C(C)NC", "spin": "singlet"}], "notes_on_the_results": {"doubts": ["The methods disagree on the spin of Mo(NH2)(Me-amd)2: the doublet is lower in ωB97M(2). Every value is for the quartet."]}, "run_times": ["search over shapes, conformers and spins, with the learned potential OrbMol-v2, 4 runs (4 to 46 atoms): 11 to 673 s each on 4 vCPUs (AMD EPYC).", "PBE0-D3(BJ) relaxations and vibrations, in the DFT code (46 atoms): 3,632 s on 32 vCPUs (AMD EPYC).", "single points in four functionals, with PBE0's charges and bond orders, in the DFT code, 3 runs (46 to 50 atoms): 402 to 640 s each on 32 vCPUs (AMD EPYC, Intel Xeon).", "PBE0-D3(BJ) relaxations and vibrations, in the DFT code, 2 runs (4 to 16 atoms): 7 to 44 s each on 4 vCPUs (AMD EPYC).", "single points in four functionals, with PBE0's charges and bond orders, in the DFT code, 2 runs (4 to 16 atoms): 15 to 51 s each on 4 vCPUs (AMD EPYC).", "PBE0-D3(BJ) relaxations and vibrations, in the DFT code (34 atoms): 2,360 s on 16 vCPUs (AMD EPYC).", "single points in four functionals, with PBE0's charges and bond orders, in the DFT code, 2 runs (34 atoms): 355 to 808 s each on 16 vCPUs (AMD EPYC).", "PBE0 single points without and with spin–orbit coupling, in the DFT code, 3 runs (34 to 50 atoms): 127 to 410 s each on 16 vCPUs (AMD EPYC).", "PBE0 single points without and with spin–orbit coupling, in the DFT code, 2 runs (4 to 16 atoms): 3 to 6 s each on 4 vCPUs (AMD EPYC).", "search for the saddle point, with the learned potential OrbMol-v2 (50 atoms): 2,640 s on 4 vCPUs (AMD EPYC).", "PBE0-D3(BJ) saddle search and vibrations, in the DFT code (50 atoms): 1,053 s on 32 vCPUs (AMD EPYC)."]}